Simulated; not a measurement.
{"formula": "C28H30N4O2S2", "space_group": "P-1", "property": "spin–orbit splittings at the band edges", "method": {"name": "r²SCAN with spin–orbit coupling", "program": "dft", "known_error": "In our tests on 11 semiconductors with no atom heavier than tellurium, r²SCAN's split-off energies were typically 5% under the measured ones (in Carrier and Wei, arXiv:cond-mat/0403409), while its gaps are usually too narrow, and its spin splittings have had only one test against measurement (Sakano et al., arXiv:1205.3005)."}, "notes": ["The bands, and so the gap, were made self-consistent with spin–orbit coupling, with no atom moved.", "The crystal has an inversion, which with time reversal keeps every level twofold, so no band's spins are split.", "Coordinates of k are in the reciprocal axes of the conventional cell."], "caution": "The crystal's structure or ground state is in some doubt; see the notes after the results.", "values": {"r²SCAN_gap_without_the_coupling_eV": 1.06, "r²SCAN_gap_with_the_coupling_eV": 1.06, "valence_top_at": "zone-boundary point k = (0, 0.5, 0)", "conduction_bottom_at": "zone-boundary point k = (0, 0, 0.5)", "valence_spin_splitting_meV": 0, "valence_spin_splitting_coefficient_α_eV_Å": 0, "conduction_spin_splitting_meV": 0, "conduction_spin_splitting_coefficient_α_eV_Å": 0}, "structure": {"cell": {"a": 7.235, "b": 9.109, "c": 9.824, "alpha": 96.84, "beta": 109.46, "gamma": 92.32}, "sites": [["C", "2i", 0.0117, 0.363, 0.1134], ["C", "2i", 0.0498, 0.502, 0.0768], ["C", "2i", 0.0636, 0.1503, 0.2539], ["C", "2i", 0.0699, 0.3042, 0.2508], ["C", "2i", 0.1184, 0.0954, 0.3861], ["C", "2i", 0.1314, 0.401, 0.3829], ["C", "2i", 0.1526, 0.6457, 0.1335], ["C", "2i", 0.1787, 0.1923, 0.5165], ["C", "2i", 0.1844, 0.3449, 0.5144], ["C", "2i", 0.3256, 0.2679, 0.9184], ["C", "2i", 0.398, 0.1, 0.1031], ["C", "2i", 0.409, 0.734, 0.6831], ["C", "2i", 0.4555, 0.6559, 0.8196], ["C", "2i", 0.4623, 0.8988, 0.7436], ["H", "2i", 0.0184, 0.0735, 0.1535], ["H", "2i", 0.1179, 0.9765, 0.3872], ["H", "2i", 0.1393, 0.5198, 0.3814], ["H", "2i", 0.1745, 0.8258, 0.0215], ["H", "2i", 0.2025, 0.1859, 0.859], ["H", "2i", 0.2239, 0.1487, 0.6194], ["H", "2i", 0.2317, 0.4204, 0.6158], ["H", "2i", 0.2557, 0.7104, 0.6129], ["H", "2i", 0.2727, 0.3783, 0.9183], ["H", "2i", 0.3242, 0.6308, 0.8478], ["H", "2i", 0.3351, 0.9535, 0.755], ["H", "2i", 0.4359, 0.2623, 0.8641], ["H", "2i", 0.4731, 0.0369, 0.3186], ["H", "2i", 0.4755, 0.4475, 0.1916], ["H", "2i", 0.4996, 0.3039, 0.3805], ["O", "2i", 0.2937, 0.993, 0.0195], ["N", "2i", 0.1065, 0.7216, 0.0134], ["N", "2i", 0.4081, 0.2368, 0.0661], ["S", "2i", 0.3022, 0.7232, 0.2975]], "relaxed_in": "r²SCAN+rVV10", "starting_structure": "a measured one from the Crystallography Open Database"}, "ground_state": {"method": "r²SCAN+rVV10", "program": "dft", "energy_above_hull_meV_per_atom": 159, "magnetic_order": "none"}, "notes_on_the_results": {"notes": ["Without the coupling, neither edge is a threefold level that lies clear of the other bands, so no split-off energy is given.", "The remaining notes are on the crystal's structure and ground state.", "Its volume ends 5% smaller than in the measured structure from which it began. The calculation leaves out thermal and zero-point expansion.", "In our tests on crystals of molecules, so narrow a gap in r²SCAN+rVV10 was typically 25 to 40% narrower than HSE06's, which may itself be too narrow."]}, "run_times": {"this_property": ["r²SCAN single point, 2 runs (66 atoms): 16 s (24 k-points) and 21 s (75 k-points) on 16 vCPUs (Intel Xeon).", "r²SCAN single point with band energies, 2 runs (66 atoms, 24 k-points): 19 s (bands at 37 k-points) and 34 s (bands at 78 k-points) on 16 vCPUs (Intel Xeon).", "r²SCAN+SOC single point with band energies (66 atoms, 24 k-points, with a search for the band edges over many further k-points): 47 s on 16 vCPUs (Intel Xeon).", "Together these used 37 vCPU-minutes."]}}